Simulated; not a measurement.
{"formula": "Eu2ScSbO6", "space_group": "Fm-3m", "property": "magnetic ground state among collinear orders", "method": {"name": "r²SCAN", "program": "dft", "known_error": "On compounds whose moments are Eu's in our tests, it told rightly whether a magnet has a net moment or is an antiferromagnet in 40 of 65, gave a net moment to 25 of the 51 antiferromagnets, and gave moments to all 6 that have no magnetic order. Its competing phases and elements may have used any of our builds. Put on one zero, their energies agreed within 0.13 meV per atom in nine of ten, but about one magnetic run in fifty ended in another state."}, "notes": ["The moments are spins alone, and a site's is that within a sphere whose radius is about 0.4 of its atom's shortest bond.", "The values with spin–orbit coupling rest on a further run, with no atom moved and the spins started along c. All the others leave it out.", "r²SCAN can make the volume of a compound of divalent Eu 5% too small.", "r²SCAN puts europium's filled 4f states too high, so the real gap may be much wider than r²SCAN's.", "With spin–orbit coupling a gap in r²SCAN is usually too narrow, so it needn't be nearer the real one than the gap without."], "caution": "Some of these results are doubtful; see the notes after them.", "values": {"magnetic_order": "ferromagnetic", "kind_of_order_is_decided_in_this_method": true, "net_moment_μB_per_formula_unit": 14.0, "magnetisation_T": 1.25, "site_moments_μB": {"Eu": 6.87}, "with_spin_orbit": {"sizes_of_spin_moments_μB": {"Eu": 6.85}, "net_spin_moment_μB_per_formula_unit": 13.96}, "without_it_on_the_same_k_points": {"sizes_of_spin_moments_μB": {"Eu": 6.87}, "net_spin_moment_μB_per_formula_unit": 14.0}, "list_of_orders": [{"order": "parallel spins", "energy_meV_per_magnetic_atom": 0}, {"order": "spins opposed in 1/3 of the Eu–Eu pairs at 4.03 Å and 2/3 at 5.70 Å", "energy_meV_per_magnetic_atom": 3.6}, {"order": "spins opposed in half of the Eu–Eu pairs at 4.03 Å and half at 5.70 Å", "energy_meV_per_magnetic_atom": 3.7}, {"order": "spins opposed in all of the Eu–Eu pairs at 4.03 Å and none at 5.70 Å", "energy_meV_per_magnetic_atom": 4.1}]}, "structure": {"cell": {"a": 8.06}, "sites": [["Eu", "8c", 0.25, 0.25, 0.25], ["Sc", "4a", 0, 0, 0], ["Sb", "4b", 0.5, 0.5, 0.5], ["O", "24e", 0.2561, 0, 0]], "relaxed_in": "r²SCAN", "starting_structure": "a calculated one from the Open Quantum Materials Database"}, "ground_state": {"method": "r²SCAN", "program": "dft", "energy_above_hull_meV_per_atom": 84}, "notes_on_the_results": {"notes": ["By their coarse meshes of k-points, the list's energies can be several meV off.", "Another structure of this formula, one built by analogy with a form of Sr₂ScSbO₆, in space group P2_1/c, lies 28 meV per atom below the crystal.", "Going by its formulas, the lowest mixture of competing phases holds more trivalent Eu than the crystal does. r²SCAN binds that ion too weakly, and so puts the crystal too low against that mixture.", "The pairs that O bridges at over 140° are Eu–O–Eu at 5.70 Å (178°).", "This is the lowest state found from six collinear starts. The list's distances and energies, per Eu, are from rougher runs with fewer k-points, on the structure relaxed from parallel spins. With the full k-points, and relaxed only where that promised a gain, the best other state lies 3.6 meV per Eu higher. The list leaves out further states, from +5.0 up."]}}